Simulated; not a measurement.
{"formula": "BaGeF", "space_group": "R-3m", "property": "Bader charges", "method": {"name": "r²SCAN, with Bader's analysis of the density", "program": "our DFT code", "known_error": "In our tests on over 100 crystals, our DFT code's and VASP's mean charges of an element differed by 0.01 e in the median, and by about 0.3 e at most, in perchlorates, where our DFT code's match a calculation with all the electrons."}, "notes": ["A Bader charge is not an oxidation state: in a salt it's usually smaller, and in an alloy it also counts how the atoms share the space.", "Our own script averages the atoms' charges, and gives any maximum of the density on a bond between two like atoms of a non-metal or metalloid to those atoms.", "Electrons between the atoms, as in an electride, count as an atom's unless the density has a maximum there."], "caution": "The crystal's structure or ground state is in some doubt; see the notes after the results.", "structure": {"cell": {"a": 4.278, "c": 27.215}, "sites": [["Ba", "6c", 0, 0, 0.0993], ["Ge", "6c", 0, 0, 0.351], ["F", "6c", 0, 0, 0.1977]], "relaxed_in": "r²SCAN", "starting_structure": "a calculated one from the Alexandria database"}, "values": {"mean_charges_e": {"Ba": 1.49, "Ge": -0.62, "F": -0.87}, "mean_basin_volumes_Å3": {"Ba": 26.3, "Ge": 28.8, "F": 16.4}}, "ground_state": {"method": "r²SCAN", "program": "our DFT code", "energy_above_hull_meV_per_atom": 50, "magnetic_order": "none"}, "notes_on_the_results": {"notes": ["The remaining notes are on the crystal's structure and ground state.", "The ground state's bands, in r²SCAN, touch or overlap only slightly, and that functional can close a real gap."]}, "run_times": {"this_property": ["Our DFT code, r²SCAN single point with Bader charges (6 atoms, 722 k-points): 14 s on 4 vCPUs (AMD EPYC)."]}}